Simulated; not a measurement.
{"series": "Loss of X from PbX4 as a radical, in the gas", "what_changes": "the ligand X", "about": "These values are gathered from the members' own records, and the series may have further members that aren't given here. A pair of members is compared in the methods that have both. The methods disagree on it if two put it in opposite orders, each by more than any stated margin, and it's otherwise too close to tell if one is within that margin. Signs are counted likewise. A percentage is null where the mean size is within the margin. Agreement between methods doesn't show that they're right.", "quantities": [{"quantity": "the reaction's enthalpy at 298 K, in kJ/mol", "methods_and_checks": ["Single points, in Gaussian bases, on PBE0-D3(BJ) structures, with shared vibrational and spin–orbit terms. CCSD(T) is in a triple-zeta basis, with MP2's correction to quadruple zeta. A member may never have been made. The check that follows covers only the members that are marked as within it. On 36 measured main-group bond enthalpies (nearly all to H, halogens or alkyls, and none of them to Ga or In), ωB97M-V is off by a mean of 10 kJ/mol (3.1%), and passes the marks that were set beforehand."], "members": [{"member": "PbH4 (X = H)", "note": "It's within the check.", "ωB97M-V": 280.5, "PBE0-D3(BJ)": 269.4, "r²SCAN-D4": 267.9, "ωB97M(2)": 282.5, "CCSD(T)": 281.7}, {"member": "PbMe4 (X = Me)", "note": "It's within the check.", "ωB97M-V": 240.5, "PBE0-D3(BJ)": 230.5, "r²SCAN-D4": 208.4, "ωB97M(2)": 245.6, "CCSD(T)": 240.0}, {"member": "PbEt4 (X = Et)", "note": "It's within the check.", "ωB97M-V": 217.3, "PBE0-D3(BJ)": 204.7, "r²SCAN-D4": 181.3, "ωB97M(2)": 223.9, "CCSD(T)": 220.1}, {"member": "PbF4 (X = F)", "note": "It's within the check.", "ωB97M-V": 302.2, "PBE0-D3(BJ)": 285.2, "r²SCAN-D4": 291.2, "ωB97M(2)": 310.6, "CCSD(T)": 307.0}, {"member": "PbCl4 (X = Cl)", "note": "It's within the check.", "ωB97M-V": 253.8, "PBE0-D3(BJ)": 242.8, "r²SCAN-D4": 238.6, "ωB97M(2)": 256.4, "CCSD(T)": 246.9}, {"member": "PbI4 (X = I)", "note": "It's within the check.", "ωB97M-V": 140.7, "PBE0-D3(BJ)": 145.8, "r²SCAN-D4": 135.5, "ωB97M(2)": 157.6, "CCSD(T)": 149.8}, {"member": "Pb(NH2)4 (X = NH2, amido)", "ωB97M-V": 204.3, "PBE0-D3(BJ)": 184.2, "r²SCAN-D4": 161.9, "ωB97M(2)": 211.1, "CCSD(T)": 204.1}, {"member": "Pb(NMe2)4 (X = NMe2, dimethylamido)", "note": "The DFT code warned of Pb(NMe2)3 in CCSD(T) (other roots, reference not lowest), so that method's value is less sure.", "ωB97M-V": 103.7, "PBE0-D3(BJ)": 72.3, "r²SCAN-D4": 40.2, "ωB97M(2)": 112.6, "CCSD(T)": 107.1}, {"member": "Pb(NEtMe)4 (X = NEtMe, ethylmethylamido)", "ωB97M-V": 115.1, "PBE0-D3(BJ)": 82.9, "r²SCAN-D4": 53.0, "ωB97M(2)": 122.5}, {"member": "Pb(NEt2)4 (X = NEt2, diethylamido)", "ωB97M-V": 126.3, "PBE0-D3(BJ)": 90.8, "r²SCAN-D4": 62.0, "ωB97M(2)": 131.4}, {"member": "Pb(OH)4 (X = OH, hydroxo)", "ωB97M-V": 246.2, "PBE0-D3(BJ)": 228.8, "r²SCAN-D4": 222.3, "ωB97M(2)": 257.1, "CCSD(T)": 253.0}, {"member": "Pb(OMe)4 (X = OMe, methoxo)", "note": "The DFT code warned of Pb(OMe)3 in CCSD(T) (reference not lowest), so that method's value is less sure.", "ωB97M-V": 171.1, "PBE0-D3(BJ)": 143.3, "r²SCAN-D4": 128.7, "ωB97M(2)": 186.2, "CCSD(T)": 188.1}, {"member": "Pb(OEt)4 (X = OEt, ethoxo)", "ωB97M-V": 188.5, "PBE0-D3(BJ)": 160.0, "r²SCAN-D4": 148.0, "ωB97M(2)": 201.8}, {"member": "Pb(OiPr)4 (X = OiPr, isopropoxo)", "ωB97M-V": 205.3, "PBE0-D3(BJ)": 176.8, "r²SCAN-D4": 164.2, "ωB97M(2)": 215.6}, {"member": "Pb(OtBu)4 (X = OtBu, tert-butoxo)", "ωB97M-V": 211.7, "PBE0-D3(BJ)": 181.0, "r²SCAN-D4": 167.7, "ωB97M(2)": 221.2}], "agreement": {"margin": 4.0, "all methods": {"on_each_member's_sign": {"agree": 15, "disagree": 0}, "on_each_pair's_order": {"agree": 98, "disagree": 3, "too_close_to_tell": 4}}, "PBE0-D3(BJ) against ωB97M-V": {"on_each_member's_sign": {"agree": 15, "disagree": 0}, "on_each_pair's_order": {"agree": 101, "disagree": 0, "too_close_to_tell": 4}, "mean_difference": -20.6, "mean_absolute_difference_as_percent_of_the_mean_size": 10.6, "mean_absolute_difference_in_changes_between_members_as_percent_of_their_mean_size": 18.3}, "r²SCAN-D4 against ωB97M-V": {"on_each_member's_sign": {"agree": 15, "disagree": 0}, "on_each_pair's_order": {"agree": 102, "disagree": 1, "too_close_to_tell": 2}, "mean_difference": -35.8, "mean_absolute_difference_as_percent_of_the_mean_size": 17.8, "mean_absolute_difference_in_changes_between_members_as_percent_of_their_mean_size": 31.6}, "ωB97M(2) against ωB97M-V": {"on_each_member's_sign": {"agree": 15, "disagree": 0}, "on_each_pair's_order": {"agree": 102, "disagree": 0, "too_close_to_tell": 3}, "mean_difference": 8.59, "mean_absolute_difference_as_percent_of_the_mean_size": 4.3, "mean_absolute_difference_in_changes_between_members_as_percent_of_their_mean_size": 7.0}, "CCSD(T) against ωB97M-V": {"on_each_member's_sign": {"agree": 10, "disagree": 0}, "on_each_pair's_order": {"agree": 44, "disagree": 1}, "mean_difference": 3.75, "mean_absolute_difference_as_percent_of_the_mean_size": 2.4, "mean_absolute_difference_in_changes_between_members_as_percent_of_their_mean_size": 9.9}}}, {"quantity": "the length of the bond that breaks, in Å", "methods_and_checks": ["Relaxed in PBE0-D3(BJ), in the DFT code. On 33 measured gas-phase bond lengths, PBE0-D3(BJ) is off by a mean of 0.009 Å (0.5%), and passes the marks that were set beforehand."], "members": [{"member": "PbH4 (X = H)", "PBE0-D3(BJ)": 1.747}, {"member": "PbMe4 (X = Me)", "PBE0-D3(BJ)": 2.225}, {"member": "PbEt4 (X = Et)", "PBE0-D3(BJ)": 2.246}, {"member": "PbF4 (X = F)", "PBE0-D3(BJ)": 1.972}, {"member": "PbCl4 (X = Cl)", "PBE0-D3(BJ)": 2.374}, {"member": "PbI4 (X = I)", "PBE0-D3(BJ)": 2.745}, {"member": "Pb(NH2)4 (X = NH2, amido)", "PBE0-D3(BJ)": 2.13}, {"member": "Pb(NMe2)4 (X = NMe2, dimethylamido)", "PBE0-D3(BJ)": 2.138}, {"member": "Pb(NEtMe)4 (X = NEtMe, ethylmethylamido)", "PBE0-D3(BJ)": 2.171}, {"member": "Pb(NEt2)4 (X = NEt2, diethylamido)", "PBE0-D3(BJ)": 2.16}, {"member": "Pb(OH)4 (X = OH, hydroxo)", "PBE0-D3(BJ)": 2.046}, {"member": "Pb(OMe)4 (X = OMe, methoxo)", "PBE0-D3(BJ)": 2.058}, {"member": "Pb(OEt)4 (X = OEt, ethoxo)", "PBE0-D3(BJ)": 2.07}, {"member": "Pb(OiPr)4 (X = OiPr, isopropoxo)", "PBE0-D3(BJ)": 2.069}, {"member": "Pb(OtBu)4 (X = OtBu, tert-butoxo)", "PBE0-D3(BJ)": 2.064}]}]}